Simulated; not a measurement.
{"formula": "Pb5Ti5O14", "space_group": "P1", "property": "point defect", "of": {"defect": "F on O's site", "site": ["O", "1a", 0.4219, 0.7766, 0.8882]}, "method": {"name": "r²SCAN supercell at one k-point, searched from several starting structures in PBEsol, corrected for its size, and set against HSE06's band edges", "program": "VASP 6.6.1, with our DFT code for the band edges and the permittivity, and pydefect 0.10.1 for the correction"}, "notes": ["Charges from +1 to −1 were calculated, in a supercell of 72 atoms whose images lie 9.8 Å apart. There, at one mean-value k-point, away from Γ, VASP relaxed eleven defect structures with PBEsol, and then, with r²SCAN, the best at each charge that the defect held. A relaxation stops, often at its first step in the second functional, once it is predicted to gain under 4 meV more in the first or 8 meV in the second, and that gain is counted. One that runs out of steps may have up to 50 meV left. The size correction (after Kumagai and Oba) uses a static permittivity of 18 to 66 by axis. Of three sites it is on the one that is lowest at a charge of +1, by 0.04 and 0.16 eV in PBEsol. Its other charges were started only there, and on another site its levels may differ. Of the 14 sites that O has, only three were calculated.", "Only the nearest neighbours are listed, so longer bonds may be left out."], "caution": "Some of these results are doubtful; see the notes after them.", "values": {"host_band_gap_eV": 1.38, "stable_charges": [1, 0], "further_charges_may_be_stable": true, "transition_levels": [{"charges": "+1/0", "above_valence_band_eV": null, "below_conduction_band_eV": null}], "formation_energy_with_fermi_level_at_valence_band_top_eV": {"+1": 0.36, "0": null}, "formation_energy_with_fermi_level_in_mid_gap_eV": 1.05, "growth_for_these_energies": {"favours_the_defect": "most", "chemical_potentials_from_elements_at_0_K_eV": {"F": -3.84, "O": -2.7}, "in_equilibrium_with": ["the phases into which the crystal would decompose, in its place", "elemental Pb", "solid PbTiO₃ from the Materials Project", "solid PbTi₃O₇ from the Materials Project", "solid Pb₂Ti₄O₉F₂ from the Materials Project"]}, "unpaired_electrons": {"+1": 0, "0": 1}}, "structure": {"cell": {"a": 6.003, "b": 7.093, "c": 8.505, "alpha": 77.42, "beta": 72.6, "gamma": 82.58}, "sites": [["Pb", "1a", 0, 0, 0], ["Pb", "1a", 0.1799, 0.8269, 0.6375], ["Pb", "1a", 0.4112, 0.6271, 0.2199], ["Pb", "1a", 0.6113, 0.429, 0.8156], ["Pb", "1a", 0.8039, 0.2216, 0.4088], ["Ti", "1a", 0.0509, 0.5223, 0.0145], ["Ti", "1a", 0.226, 0.3504, 0.602], ["Ti", "1a", 0.4351, 0.1352, 0.2098], ["Ti", "1a", 0.6155, 0.9598, 0.7982], ["Ti", "1a", 0.8335, 0.7419, 0.4054], ["O", "1a", -0.0089, 0.2037, 0.6751], ["O", "1a", -0.0026, 0.6831, 0.1817], ["O", "1a", 0.0916, 0.5857, 0.4852], ["O", "1a", 0.1903, 0.4918, 0.7851], ["O", "1a", 0.2039, 0.9879, 0.285], ["O", "1a", 0.3009, 0.3761, 0.0868], ["O", "1a", 0.3989, 0.2881, 0.3832], ["O", "1a", 0.4219, 0.7766, 0.8882], ["O", "1a", 0.4803, 0.1863, 0.6861], ["O", "1a", 0.6016, 0.0802, 0.9836], ["O", "1a", 0.6103, 0.5847, 0.4809], ["O", "1a", 0.6917, 0.9776, 0.2868], ["O", "1a", 0.7962, 0.8851, 0.5879], ["O", "1a", 0.7973, 0.3976, 0.0805]], "relaxed_in": "r²SCAN", "starting_structure": "a calculated one from the Alexandria database"}, "ground_state": {"method": "r²SCAN", "program": "our DFT code", "energy_above_hull_meV_per_atom": 104, "magnetic_order": "none"}, "notes_on_the_results": {"notes": ["Aligned by the mean electrostatic potential, HSE06's valence-band top lies 0.13 eV below r²SCAN's, and its conduction-band bottom 0.55 eV above r²SCAN's, whose gap is 0.70 eV with the supercell's settings. These values leave out spin–orbit coupling, which widens the ground state's gap by 0.06 eV. Unless it is said below, a deep level stays put while those edges move, so its depth changes by that edge's shift.", "It isn't known whether the defect can turn negative.", "At a charge of +1, it has 1 Ti at 1.91 Å, where O had 1 Ti at 1.75 Å, and lies 0.3 Å off the site. At a charge of 0 the defect has the localised electron. 30% of its orbital is on one Ti, with 39% in all on three more Ti nearby. The first Ti's 4 bonds to O, of 1.84 to 2.19 Å, change by between −0.01 and +0.04 Å, and its bond to F, of 1.91 Å, lengthens by 0.02 Å.", "These energies put the crystal 104 meV per atom above its competing phases of other formulas, so it is taken as level with them, which narrows the chemical potentials' range or fixes them.", "At a charge of −1 the extra electrons spread widely from each of the search's usual starting structures that settled in PBEsol, whose conduction band lies too low. So three distorted starting structures were relaxed again at a k-point where that band lies 0.14 eV higher. None gave a settled structure with those electrons localised in the gap. A DX centre isn't ruled out.", "These further numbers aren't settled. The distortion that traps the electron costs 0.43 eV, so that its light would peak at 0.83 eV.", "At a charge of 0 the electron is loosely trapped. In our tests such ones came out up to 1.1 eV deeper than in HSE06, so that charge's energy and levels aren't settled.", "These numbers aren't settled, and are only for information. With the Fermi level at the valence-band top, the formation energy came out at 1.63 eV at a charge of 0. A localised carrier's energy is from an orbital of the distorted cell without it, and moves with its band edge from r²SCAN to HSE06. Counted from the valence-band top, the runs put the level (+1/0) at 1.26 eV.", "F₂ and O₂ are taken as no richer than at 1000 K and 1 bar, and all else is at 0 K. No growth is in equilibrium with so unstable a crystal. Its own atoms' chemical potentials are on average 0.10 eV higher than those that are used, and one element's may be many times that, which would shift the formation energies, but not the levels.", "The remaining notes are on the crystal's structure and ground state.", "At its size, the gap in r²SCAN is typically 20 to 40% too narrow, by our tests, and can be under half the real one."], "on_the_method": {"known_error": "Twenty donors' levels were 0.15 eV from measured ones on average, but the seven deeper than 0.1 eV were 0.4 off and the worst 1.4; formation energies were 0.5 eV off for Schottky and Frenkel pairs, nearly all in halides, and a like calculation of neutral oxygen vacancies was 0.8 eV off."}}, "run_times": {"this_property": ["Our DFT code, r²SCAN single point (24 atoms, 32 k-points): 29 s on 4 vCPUs (AMD EPYC).", "Our DFT code, r²SCAN single point (24 atoms, 120 k-points): 26 s on 16 vCPUs (AMD EPYC).", "Our DFT code, HSE06 single point with band energies (24 atoms, 48 k-points, bands at 6 k-points): 5.8 min on 32 vCPUs (AMD EPYC).", "Our DFT code, r²SCAN single point with band energies (24 atoms, 60 k-points, bands at 4 k-points): 18 s on 16 vCPUs (AMD EPYC).", "Our DFT code, r²SCAN DFPT Γ-point phonons, permittivity and Born charges with their ground state (24 atoms, 75 k-points, further k-points of its own for the field's response): 4.3 min on 16 vCPUs (AMD EPYC).", "pydefect, finite-size charge corrections, 17 runs: 2 to 3 s each on 4 vCPUs, summing to 40 s.", "Its runs, timed or not, include those on the perfect crystal, and any on an element, but not those behind its hull of competing phases."]}}